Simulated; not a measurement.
{"formula": "Rb3CeBi3S8", "space_group": "R-3m", "property": "Bader charges", "method": {"name": "r²SCAN+rVV10, with Bader's analysis of the density", "program": "our DFT code", "known_error": "In our tests on over 100 crystals, our DFT code's and VASP's mean charges of an element differed by 0.01 e in the median, and by about 0.3 e at most, in perchlorates, where our DFT code's match a calculation with all the electrons."}, "notes": ["A Bader charge is not an oxidation state: in a salt it's usually smaller, and in an alloy it also counts how the atoms share the space.", "Our own script averages the atoms' charges, and gives any maximum of the density on a bond between two like atoms of a non-metal or metalloid to those atoms.", "The values leave out spin–orbit coupling.", "The remaining notes are on the crystal's structure and ground state.", "r²SCAN leaves the 4f electron of trivalent Ce at the Fermi level, which can make an insulator a metal. A partly filled 4f shell has several states in r²SCAN, and a calculation can end in one that is up to 0.1 eV per atom above the lowest."], "caution": "The crystal's structure or ground state is in some doubt; see the notes after the results.", "structure": {"cell": {"a": 8.178, "c": 23.307}, "sites": [["Rb", "9d", 0.5, 0, 0.5], ["Ce", "3a", 0, 0, 0], ["Bi", "9e", 0.5, 0, 0], ["S", "6c", 0, 0, 0.2659], ["S", "18h", 0.1618, 0.8382, 0.0646]], "relaxed_in": "r²SCAN+rVV10", "starting_structure": "a calculated one from the Alexandria database"}, "values": {"mean_charges_e": {"Rb": 0.81, "Ce": 1.95, "Bi": 1.39, "S": -1.07}, "mean_basin_volumes_Å3": {"Rb": 28.2, "Ce": 18.5, "Bi": 22.2, "S": 32.8}}, "ground_state": {"method": "r²SCAN+rVV10", "program": "our DFT code", "energy_above_hull_meV_per_atom": 18, "magnetic_order": "none"}, "notes_on_the_results": {"notes": ["The basins leave out 4% of the cell, where the density is under 0.001 electrons per bohr³.", "The remaining notes are on the crystal's structure and ground state.", "Spin–orbit coupling narrows the gap in r²SCAN+rVV10 little, if at all. In our tests on such compounds of Pb, Bi or Po, that gap was typically 20 to 30% narrower than HSE06's, which may itself be too wide.", "Its Ce comes out tetravalent, with no moment, which is doubtful in a compound without N, O, F or Cl: in our tests Ce was trivalent in all 30 such compounds that had a gap and a measured structure, though most of their formulas ask for that. So the real crystal, if it exists, may have moments on Ce, and then a narrower gap or none, whatever the method's usual error."]}, "run_times": {"this_property": ["Our DFT code, r²SCAN+rVV10 single point with Bader charges (15 atoms, 108 k-points): 71 s on 4 vCPUs (AMD EPYC)."]}}